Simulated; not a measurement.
{"formula": "KAcPtO3", "space_group": "C2/m", "property": "band gap", "method": {"name": "HSE06, without phonons or spin–orbit coupling, but for the values that name the coupling", "program": "dft", "known_error": "We have no test on such crystals, and in our tests on nine compounds of Pd, Pt or Ir without moments, none an oxide, fluoride or chloride, HSE06 missed the measured gap by 0.3 eV on average, either way."}, "notes": ["HSE06's band edges were sought on its k-mesh, at points where the ground state's bands lie at or near their edges, and where its own levels pointed to a narrower gap. So a place that symmetry doesn't fix is usually taken from those bands, and is only rough.", "The change that spin–orbit coupling makes to the gap is from HSE06 made self-consistent with it.", "Coordinates of k are in the reciprocal axes of the conventional cell."], "structure": {"cell": {"a": 13.803, "b": 4.029, "c": 7.683, "beta": 106.8}, "sites": [["K", "4i", 0.138, 0, 0.0649], ["Pt", "4i", 0.4939, 0, 0.7321], ["Ac", "4i", 0.1512, 0, 0.5907], ["O", "4i", 0.0071, 0, 0.3014], ["O", "4i", 0.337, 0, 0.6407], ["O", "4i", 0.3501, 0, 0.2022]], "relaxed_in": "r²SCAN", "starting_structure": "a calculated one from the Alexandria database"}, "values": {"band_gap_eV": 2.07, "gap_type": "indirect", "valence_top_at": "near k = (0, 0.49, 0)", "conduction_bottom_at": "zone-boundary point k = (1, 0, 0)", "least_direct_gap_eV": 2.77, "least_direct_gap_at": "zone-boundary point k = (1, 0, 0)", "band_gap_with_spin_orbit_eV": 2.16, "least_direct_gap_with_spin_orbit_eV": 2.76}, "ground_state": {"method": "r²SCAN", "program": "dft", "energy_above_hull_meV_per_atom": 28, "band_gap_eV": 0.76, "band_gap_with_spin_orbit_eV": 0.82, "magnetic_order": "none"}, "run_times": {"this_property": ["HSE06 single point with band energies (12 atoms, 80 k-points, bands at 5 k-points): 41 s on 32 vCPUs (Intel Xeon).", "HSE06 single point with band energies (12 atoms, 30 k-points, bands at 2 k-points): 30 s on 16 vCPUs (Intel Xeon).", "HSE06+SOC single point with band energies (12 atoms, 30 k-points, bands at 2 k-points): 8.0 min on 32 vCPUs (Intel Xeon).", "Together these used 4.8 vCPU-hours."]}}